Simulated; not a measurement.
{"property": "XPS core-level shifts at a defect", "host": "bulk 2H-WS₂", "formula": "WS2", "space_group": "P6_3/mmc", "defect": "C on a site of S next to C on a site of S", "symbol": "C_S–C_S(-2)", "charge": -2, "series": ["Core-level shifts of C in bulk 2H-WS₂", "Core-level shifts of the host's atoms around a guest on a site of S next to C on a site of S in bulk 2H-WS₂"], "method": "Every value is calculated by DFT, and not measured, in the plane-wave PAW program VASP 6.6.1. The cell has 120 sites, on the measured lattice (Schutte et al., Journal of Solid State Chemistry, 1987, doi:10.1016/0022-4596(87)90057-0), with one mean-value k-point, a cutoff of 410 eV and the PAW files C, S_GW and W_sv. The start is the lowest state of this charge in an earlier search of many sites, shapes and spins, in r²SCAN and HSE06. Its relaxation is in the meta-GGA r²SCAN, as a closed shell. That state's bonds, charges and core levels are used to choose at most three atoms, within 5.5 Å of the defect. On that structure, r²SCAN, the screened hybrid HSE06 and the GGA PBEsol give each one's binding energy as the difference of two total energies (ΔSCF), without and with a whole core hole. Its electron leaves the cell, the valence electrons relax, and the atoms and the other core electrons are held. The hole has no spin, and there is no spin–orbit coupling. Such an energy holds a constant of the PAW file, so only its shift is given, from a reference in the same supercell. Our own code aligns each cell with the perfect one by its far atoms' core levels, and takes out the potential of a charged defect's images, as Kumagai and Oba's point charges (Phys. Rev. B 89, 195205) in the crystal's calculated static permittivity. Bader charges are from critic2, with the smooth valence density summed in the whole density's basins, so they can differ from all-electron ones. The warm-ups start from neutral atoms' density, which in a charged cell draws a harmless warning from VASP's mixer (BRMIX).", "definitions": "A positive shift is to a higher binding energy. It's that between two peaks of one sample, with one Fermi level, in the limit of few defects. A defect that moves the Fermi level also moves all the peaks together, which isn't counted. A charged defect's own potential is counted, with no screening by free carriers or by a nearby defect of the other sign. The initial-state part is from the Kohn–Sham core level in the ground state, and the screening part is the rest, which is negative where the electrons screen the hole better than at the reference. The final state is the one that an SCF with a closed shell reached, and there are no satellites, widths or intensities. Few atoms lie beside a dilute defect, so a shift doesn't show that its peak could be seen. A small v is a vacancy.", "lab_check": "This method missed its lab check, whose mark was a mean miss of 25%. On 36 shifts of a host's atom with one or two known bonds changed, r²SCAN's mean miss was 0.63 eV, or 56% of the measured shifts' mean size (59% in HSE06 and 52% in PBEsol). Of the 34 that were measured at 0.3 eV or more, it gave 33 the right sign and 1 almost no shift, but it gave the smaller shift of Si–H in silicon the wrong sign. All are lines of O, C, Si, Ge or As, so no metal's line was checked, and none was measured at a lone defect in a bulk crystal. They are of the same bond at a surface, at an interface or in a film, where its strain, screening and charge differ. Our shift was too large in 13 of the 14 where our defect was charged (mostly O–H), and too small in 15 of the 22 where it was neutral. On 6 shifts between two forms of a guest, mostly in heavily doped or implanted samples, r²SCAN's mean miss was 2.55 eV (89%), with every sign right. Most of that miss is from two shifts in SiO₂ between forms of opposite charge, which it made about 2.5 times too large.", "known_error": "In our tests in r²SCAN, a cell about twice as large moved 35 shifts at 16 charged defects by a mean 0.02 eV (1.5% of their mean size) and at most 0.08, and 12 shifts at 6 neutral ones by a mean 0.04 eV (6%) and at most 0.15, at a deep defect in silicon. A cutoff of 600 eV with harder PAW files for the light elements moved 20 shifts by a mean 0.01 eV (0.7%). Like atoms' core levels in the perfect cells differ by up to 0.04 eV, and mostly by under 0.01, so a shift of under 0.1 eV means little. Searching 61 defects again, with three times the random moves, found a lower state at 7 of their 183 stable charges (4%).", "notes": ["In our tests on a few gas molecules, the frozen core of this PAW file for S made S 2p shifts about 6% larger than all-electron ΔSCF's in PySCF."], "lines": [{"line": "C 1s", "atom": "C1", "which": "the defect's own C", "neighbours_in_r²SCAN": "1 C at 1.74 Å and 3 W at 2.03 Å", "Bader_charge_in_r²SCAN_e": -0.94, "against": "the line of C_S(-2) in the same crystal", "shift_eV": {"r²SCAN": 0.87, "HSE06": 0.87, "PBEsol": 0.79}, "agreement_between_methods": "The three methods agree on the sign. They span 0.08 eV, or 9% of their mean size.", "parts_in_r²SCAN_eV": {"initial_state": 0.54, "screening": 0.33}, "alignment_and_images_included_in_r²SCAN_eV": -0.1, "reference_sites_in_r²SCAN": [{"neighbours": "3 W at 2.03 Å", "Bader_charge_e": -1.1}]}, {"line": "W 4f", "atom": "W5", "which": "the W whose bonds the defect changes most, or one of several such, which is on or near a site of its own, 2.0 Å from the nearest part of the defect", "neighbours_in_r²SCAN": "2 C at 2.03 Å and 4 S at 2.39 Å", "Bader_charge_in_r²SCAN_e": 1.54, "against": "the line of W in the perfect crystal", "shift_eV": {"r²SCAN": -1.35, "HSE06": -1.38, "PBEsol": -1.32}, "agreement_between_methods": "The three methods agree on the sign. They span 0.06 eV, or 4% of their mean size.", "parts_in_r²SCAN_eV": {"initial_state": -1.42, "screening": 0.07}, "alignment_and_images_included_in_r²SCAN_eV": -0.72, "reference_sites_in_r²SCAN": [{"neighbours": "6 S at 2.40 Å", "Bader_charge_e": 1.38}]}, {"line": "S 2p", "atom": "S11", "which": "of the S at and around the defect, the one with the largest initial-state shift, which is on or near a site of its own, 3.2 Å from the nearest part of the defect", "neighbours_in_r²SCAN": "3 W at 2.39 to 2.42 Å", "Bader_charge_in_r²SCAN_e": -0.73, "against": "the line of S in the perfect crystal", "shift_eV": {"r²SCAN": -1.01, "HSE06": -1.04, "PBEsol": -0.97}, "agreement_between_methods": "The three methods agree on the sign. They span 0.07 eV, or 7% of their mean size.", "parts_in_r²SCAN_eV": {"initial_state": -1.01, "screening": 0.0}, "alignment_and_images_included_in_r²SCAN_eV": -0.69, "reference_sites_in_r²SCAN": [{"neighbours": "3 W at 2.40 Å", "Bader_charge_e": -0.69}]}], "structure_in_r²SCAN": {"shape": "One C lies 0.69 Å from a 3-fold site of S, with 1 C at 1.74 Å and 3 W at 2.03 Å. One C lies 0.69 Å from a 3-fold site of S, with 1 C at 1.74 Å and 3 W at 2.03 Å. Those two atoms are 1.74 Å apart.", "largest_force_eV_per_Å": 0.03, "triplet_above_the_closed_shell_at_this_structure_and_k_point_eV": 0.92, "nearest_and_most_shifted_atoms": {"columns": "atom, x, y and z (Å from the defect's middle), Bader charge (e), and initial-state shift (eV; C 1s, S 2p and W 4f) from its own site in the perfect crystal, or for one of the defect's own atoms from its reference", "rows": ["C1 0.000 0.000 0.871 -0.94 +0.54", "C2 0.000 0.000 -0.870 -0.94 +0.54", "W3 1.591 -0.919 0.000 +1.54 -1.42", "W4 0.000 1.838 -0.001 +1.53 -1.42", "W5 -1.591 -0.919 0.001 +1.54 -1.42", "S6 -3.142 -0.006 -1.578 -0.73 -1.00", "S7 -3.142 -0.006 1.579 -0.73 -1.01", "S8 -1.577 -2.719 -1.578 -0.73 -1.00", "S9 3.143 -0.005 -1.579 -0.73 -1.01", "S10 1.576 -2.719 -1.579 -0.73 -1.01", "S11 -1.566 2.726 1.578 -0.73 -1.01", "S12 3.144 -0.005 1.578 -0.73 -1.00", "S13 -1.577 -2.719 1.580 -0.73 -1.01", "S14 1.567 2.726 1.578 -0.73 -1.01", "S15 1.577 -2.719 1.579 -0.73 -1.01", "S16 -1.566 2.726 -1.579 -0.73 -1.01"]}, "references": {"C_S(-2)": "One C lies 0.49 Å from a 3-fold site of S, with 3 W at 2.03 Å."}, "primitive_cell_Å": ["3.1530 0.0000 0.0000", "-1.5765 2.7306 0.0000", "0.0000 0.0000 12.3230"], "supercell_matrix": [[0, -4, 0], [1, 0, 1], [-5, -3, 0]], "nearest_image_Å": 12.6}, "run_times": ["r²SCAN relaxation in VASP, with core levels and a triplet's single point, 2 runs (120 atoms): 663 to 738 s each on 16 vCPUs (AMD EPYC).", "r²SCAN relaxation of the perfect cell in VASP, with core levels (120 atoms): 314 s on 16 vCPUs (AMD EPYC).", "r²SCAN single point in VASP, and its Bader charges in critic2, 3 runs (120 atoms): 234 to 283 s each on 16 vCPUs (AMD EPYC).", "r²SCAN single points without a core hole and with each, in VASP, from a semilocal warm-up, 4 runs (120 atoms): 238 to 1,018 s each on 16 vCPUs (AMD EPYC, Intel Xeon).", "HSE06 single point without a core hole, in VASP, from a semilocal warm-up, 3 runs (120 atoms): 916 to 1,597 s each on 16 vCPUs (AMD EPYC, Intel Xeon).", "HSE06 single point with a core hole, in VASP, from a semilocal warm-up, 6 runs (120 atoms): 984 to 2,239 s each on 16 vCPUs (AMD EPYC, Intel Xeon).", "PBEsol single points without a core hole and with each, in VASP, from a semilocal warm-up, 4 runs (120 atoms): 229 to 574 s each on 16 vCPUs (AMD EPYC, Intel Xeon).", "PBEsol single point without a core hole, in VASP, from a semilocal warm-up (120 atoms): 103 s on 16 vCPUs (AMD EPYC)."]}